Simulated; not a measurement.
{"formula": "SrAuIn5", "space_group": "P4/mmm", "property": "optical response and colour of a metal", "method": {"name": "r²SCAN", "program": "dft", "known_error": "In our tests on 21 metals, its reflectance near 633 nm missed the measured one by 4 percentage points in the median, but by 19 to 28 in copper, TiN and AuAl₂, and in an earlier test by 38 in VN."}, "notes": ["The spectrum is that of independent particles, without local fields or spin–orbit coupling. The free electrons' damping isn't calculated, but taken as 0.1 eV. The transitions between bands are smeared by 0.1 eV, and their lifetimes, which would smooth peaks and dips, are left out.", "A reflectance is a flat surface's at normal incidence, and the colour is that of its mirror reflection in daylight. They and ε are means over polarisations. The film is free-standing and has that mean ε, and the sunlight is AM1.5G. The sphere is far smaller than the wavelength, and a value for a range is a mean over photon energy.", "The lowest plasmon is taken as the first energy at which ε₁ rises through zero with an ε₂ under 2, or under 5 if that zero is sharp. The strongest peak of energy loss can lie far higher. Over 8 eV ε₁ often grazes zero, so the plasmon can be many eV wide, and another zero could have counted. Its energy hasn't been tested against measurement."], "structure": {"cell": {"a": 4.864, "c": 7.705}, "sites": [["Sr", "1a", 0, 0, 0], ["Au", "1b", 0, 0, 0.5], ["In", "1c", 0.5, 0.5, 0], ["In", "4i", 0, 0.5, 0.2981]], "relaxed_in": "r²SCAN", "starting_structure": "a calculated one from the Alexandria database"}, "values": {"unscreened_plasma_energy_of_free_electrons_eV": 5.74, "least_unscreened_plasma_energy_over_polarisations_eV": 5.31, "polarisation_of_plasmon_and_onset": "across c", "lowest_plasmon_eV": 11.4, "interband_onset_eV": null, "reflectance_percent": {"450 nm": 69, "550 nm": 72, "633 nm": 74, "650 nm": 74}, "permittivity_at_633_nm": {"ε1": -19, "ε2": 21}, "interband_ε2": {"0.5 eV": 95, "0.75 eV": 58, "1 eV": 40, "1.25 eV": 40, "1.5 eV": 35, "2 eV": 20, "3 eV": 9.8, "5 eV": 3.1}, "plasmonic_quality_−ε1/ε2_at_633_nm": 0.87, "colour_CIELAB": {"L*": 88, "a*": 1, "b*": 3, "C*": 3}, "sunlight_absorbed_by_an_opaque_piece_percent": 26, "daylight_through_a_10_nm_film_percent": 21, "width_of_hyperbolic_range_eV": 0.0, "absorption_of_a_small_sphere_in_water_um2_per_um3": {"400 to 700 nm": 13, "700 to 1350 nm": 3.1}, "mean_interband_ε2_from_800_to_2500_nm": 50}, "ground_state": {"method": "r²SCAN", "program": "dft", "energy_above_hull_meV_per_atom": 74, "magnetic_order": "none"}, "notes_on_the_results": {"notes": ["The free electrons' plasma energy is 5.74 eV (5.9 across c and 5.3 along c). The plasmon is given for light polarised across c, where the crystal conducts best. With the transitions between bands, the lowest plasmon lies at 11.40 eV, where that polarisation's ε₁ rises through zero and ε₂, with the free electrons' part, is 0.44.", "For light polarised across c, the ε₂ of the transitions between bands is already over 1 at 0.3 eV, the lowest energy that is looked at, so no onset is given. A clear window, in which it stays under 1 just above the plasmon, is looked for only where the plasmon lies under 5 eV.", "At 633 nm, depending on the polarisation, it reflects 75% across c and 72% along c, a contrast of 3 points.", "The absorption of a small sphere of it in water has no strong, clear peak between 0.5 and 5 eV, but rises to 155 μm² per μm³ by 5 eV. The sphere's plasmon needs ε₁ near −3.5 and a small ε₂."]}, "run_times": {"this_property": ["r²SCAN single point with independent-particle optics (7 atoms, 384 k-points, 192-point k-mesh for the optics, 105 bands, k·p interpolation between the k-points): 58 s on 4 vCPUs (AMD EPYC)."]}}